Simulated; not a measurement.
{"formula": "ThNF", "space_group": "R-3m", "property": "point defect", "of": {"defect": "Y on Th's site"}, "method": {"name": "r²SCAN supercell at one k-point, searched from several starting structures in PBEsol, corrected for its size, and set against HSE06's band edges", "program": "VASP 6.6.1, with our DFT code for the band edges and the permittivity, and pydefect 0.10.1 for the correction", "known_error": "Twenty-four acceptors' levels were 0.26 eV from measured ones on average, and mostly too deep; formation energies were 0.5 eV off for Schottky and Frenkel pairs, nearly all in halides, and a like calculation of neutral oxygen vacancies was 0.8 eV off."}, "notes": ["Charges from +1 to −1 were calculated, in a supercell of 66 atoms whose images lie 10.6 Å apart. There, at one mean-value k-point, away from Γ, VASP relaxed eight defect structures with PBEsol, and then, with r²SCAN, the best at each charge that the defect held. A relaxation stops, often at its first step in the second functional, once it is predicted to gain under 4 meV more in the first or 8 meV in the second, and that gain is counted. One that runs out of steps may have up to 50 meV left. The size correction (after Kumagai and Oba) uses a static permittivity of 16 to 20 by axis.", "The remaining notes are on the crystal's structure and ground state.", "The gap in r²SCAN is typically 20 to 30% too narrow, by our tests."], "caution": "Some of these results are doubtful; see the notes after them.", "structure": {"cell": {"a": 4.008, "c": 20.323}, "sites": [["Th", "6c", 0, 0, 0.2387], ["N", "6c", 0, 0, 0.1223], ["F", "6c", 0, 0, 0.3681]], "relaxed_in": "r²SCAN", "starting_structure": "a calculated one from the Materials Project"}, "values": {"host_band_gap_eV": 3.29, "stable_charges": [0, -1], "transition_levels": [{"charges": "0/-1", "above_valence_band_eV": 0.04, "below_conduction_band_eV": 3.24, "kind": "shallow acceptor"}], "formation_energy_with_fermi_level_at_valence_band_top_eV": {"0": 2.02, "-1": 2.06}, "formation_energy_with_fermi_level_in_mid_gap_eV": 0.42, "growth_for_these_energies": {"favours_the_defect": "most", "chemical_potentials_from_elements_at_0_K_eV": {"Y": -2.89, "Th": -3.36}, "in_equilibrium_with": ["N₂ gas at 1000 K and 1 bar", "solid YF₃ from the Materials Project", "solid YN from the Materials Project"]}}, "ground_state": {"method": "r²SCAN", "program": "our DFT code", "energy_above_hull_meV_per_atom": 0, "magnetic_order": "none"}, "notes_on_the_results": {"notes": ["Aligned by the mean electrostatic potential, HSE06's valence-band top lies 0.43 eV below r²SCAN's, and its conduction-band bottom 0.27 eV above r²SCAN's, whose gap is 2.59 eV with the supercell's settings. These values leave out spin–orbit coupling, which narrows the ground state's gap by 0.02 eV. Unless it is said below, a deep level stays put while those edges move, so its depth changes by that edge's shift.", "The level (0/−1) is shallow: no deeper state of its hole was found by a search that began in PBEsol, and a hydrogen-like model with a calculated band mass of 1.1 free-electron masses binds it by roughly 0.043 eV.", "At a charge of −1, it has 4 N at 2.33 to 2.38 Å and 4 F at 2.65 to 2.72 Å, where Th had 4 N at 2.38 Å and 4 F at 2.62 Å.", "Much of the conduction-band bottom lies on Th, whose 5f levels r²SCAN misplaces, so the defect's levels are less sure than usual.", "F₂ and N₂ are taken as no richer than at 1000 K and 1 bar, and all else is at 0 K. With the Fermi level less than 1.23 eV below the conduction-band bottom its energy is below zero, so it would form until it had pushed the Fermi level back.", "Only the nearest neighbours are listed, so longer bonds may be left out. HSE06 often makes so wide a gap too narrow, by a few tenths of an eV or, in the widest, by over 2 eV, so levels may lie further from one edge or both than is given, and one just inside the true gap may be missed. The edges' error also passes into the formation energies of charged states, and of those with a shallow or localised carrier."]}, "run_times": {"this_property": ["Our DFT code, r²SCAN single point (6 atoms, 108 k-points): 3 s on 4 vCPUs (AMD EPYC).", "Our DFT code, HSE06 single point with band energies (6 atoms, 108 k-points, bands at 1 k-point): 15 s on 16 vCPUs (Intel Xeon).", "Our DFT code, r²SCAN single point with band energies (6 atoms, 196 k-points, bands at 4 k-points): 8 s on 4 vCPUs (Intel Xeon).", "Our DFT code, r²SCAN DFPT Γ-point phonons, permittivity and Born charges with their ground state (6 atoms, 196 k-points, further k-points of its own for the field's response): 20 s on 16 vCPUs (Intel Xeon).", "pydefect, finite-size charge corrections, 8 runs: 2 to 3 s each on 4 vCPUs, summing to 18 s.", "Its runs, timed or not, include those on the perfect crystal, and any on an element, but not those behind its hull of competing phases."]}}